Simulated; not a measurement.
{"formula": "ScCoNiSi2", "space_group": "I-4m2", "property": "magnetic moments under pressure", "method": {"name": "r²SCAN, from cells of slightly less and more volume with the shape and atoms relaxed, at 0 K", "program": "dft", "known_error": "In our tests of r²SCAN on three strongly magnetic metals, the net moment's fall with pressure was within 12% of the measured one in two of them, but three times too small in YFe₂, and in 29 crystals whose d ln m/d ln V was 1 or more, another meta-GGA found no magnetic order in half, and typically differed by a factor of two in the rest."}, "notes": ["The remaining notes are on the crystal's structure and ground state.", "r²SCAN puts the magnetic metals Cr, Fe and Co too low in energy beside many of their compounds, so one that has been made can seem unstable, most of all where that element is among its competing phases.", "r²SCAN can give a metal moments that are too large, or that the real one lacks, and can choose the wrong order."], "values": {"log_moment_slope_with_log_volume": 1.88, "hydrostatic_bulk_modulus_GPa": 152}, "structure": {"cell": {"a": 3.791, "c": 9.511}, "sites": [["Sc", "2a", 0, 0, 0], ["Co", "2c", 0, 0.5, 0.25], ["Ni", "2d", 0, 0.5, 0.75], ["Si", "4e", 0, 0, 0.3767]], "relaxed_in": "r²SCAN", "starting_structure": "a calculated one from the Alexandria database"}, "ground_state": {"method": "r²SCAN", "program": "dft", "energy_above_hull_meV_per_atom": 1, "magnetic_order": "ferromagnetic"}, "notes_on_the_results": {"notes": ["With 2% less and more volume (steps of 0.02 in ln V), and the shape and atoms relaxed, in the same magnetic order, the pressure changes by +3.16 and −2.92 GPa, which is a bulk modulus of 152 GPa. Each 1% of volume changes a by 0.40% and c by 0.20%.", "The integral of the spin density's size, which is 0.30 μB per atom, changes by −3.90% when squeezed and by +3.61% when stretched, so d ln m/d ln V is 1.88. The net moment changes by −0.048 and +0.044 μB per formula unit."]}, "run_times": {"this_property": ["r²SCAN relaxation in a fixed cell, 7 runs (5 atoms, 1,600 k-points, spin-polarised): from 13 s (1 step) to 19 s (3 steps) on 16 vCPUs (AMD EPYC), summing to 1.7 min."]}}